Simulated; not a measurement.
{"formula": "CaHgBr2", "space_group": "R-3m", "property": "band gap", "method": {"name": "HSE06, without phonons or spin–orbit coupling, but for the values that name the coupling", "program": "dft", "known_error": "In our tests on 150 semiconductors to which it gave 1 to 4 eV, HSE06 missed the measured gap by 0.3 eV on average, and was up to about 1 eV too narrow in ionic ones."}, "notes": ["HSE06's band edges were sought on its k-mesh, at points where the ground state's bands lie at or near their edges, and where its own levels pointed to a narrower gap. So a place that symmetry doesn't fix is usually taken from those bands, and is only rough.", "The change that spin–orbit coupling makes to the gap is from HSE06 made self-consistent with it.", "In our tests on 16 gaps under 4 eV, HSE06 with the coupling was 0.2 eV narrower than measured on average, and it can be 1 eV narrower in an ionic crystal.", "Coordinates of k are in the reciprocal axes of the conventional cell."], "values": {"band_gap_eV": 3.75, "gap_type": "indirect", "valence_top_at": "near k = (0.32, 0.32, 0)", "conduction_bottom_at": "zone-boundary point k = (0, 0.5, 1)", "least_direct_gap_eV": 4.05, "least_direct_gap_at": "zone-boundary point k = (0, 0.5, 1)", "band_gap_with_spin_orbit_eV": 3.67, "least_direct_gap_with_spin_orbit_eV": 3.96}, "structure": {"cell": {"a": 4.152, "c": 27.581}, "sites": [["Ca", "3a", 0, 0, 0], ["Hg", "3b", 0, 0, 0.5], ["Br", "6c", 0, 0, 0.2755]], "relaxed_in": "r²SCAN+rVV10", "starting_structure": "a calculated one from the Alexandria database"}, "ground_state": {"method": "r²SCAN+rVV10", "program": "dft", "energy_above_hull_meV_per_atom": 98, "band_gap_eV": 3.47, "band_gap_with_spin_orbit_eV": 3.37, "magnetic_order": "none"}, "notes_on_the_results": {"notes": ["The remaining notes are on the crystal's structure and ground state.", "The crystal's relaxation began in space group C2/m with 4 atoms in the primitive cell, and ended within 0.03 Å of the higher symmetry of space group R-3m."]}, "run_times": {"this_property": ["HSE06 single point with band energies, 2 runs (4 atoms): 8 s (30 k-points, bands at 2 k-points) and 19 s (36 k-points, bands at 6 k-points) on 16 vCPUs (Intel Xeon).", "HSE06+SOC single point with band energies (4 atoms, 30 k-points, bands at 2 k-points): 62 s on 16 vCPUs (Intel Xeon).", "Together these used 24 vCPU-minutes."]}}